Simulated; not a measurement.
{"formula": "ScS", "space_group": "Fm-3m", "property": "dilute substitutional solute", "of": {"solute": "Mn"}, "method": {"name": "r²SCAN supercell, relaxed in a fixed cell and corrected for its strain", "program": "dft", "known_error": "In pure non-magnetic metals, plain r²SCAN missed 22 measured heats of solution by 0.13 eV on average and up to 0.5, 32 changes of volume by 0.6 Å³ and up to 3.8, with transition metals' the worst, and 18 bindings with a vacancy by 0.07 eV and up to 0.2, and all three heats at saturation were 0.3 to 0.7 eV too high; no compound was checked."}, "notes": ["One atom of Mn took the place of one of Sc or S in a supercell of 54 atoms that repeats every 11.0 Å, and the atoms were relaxed in the fixed cell. Each of two unlike sites was calculated.", "The remaining notes are on the crystal's structure and ground state.", "A real form can lie above another if it is made at high pressure or temperature. DFT can also misrank two forms, as r²SCAN puts rutile above anatase, and hcp Co above bcc."], "caution": "The crystal's structure or ground state is in some doubt; see the notes after the results.", "structure": {"cell": {"a": 5.209}, "sites": [["Sc", "4a", 0, 0, 0], ["S", "4b", 0.5, 0.5, 0.5]], "relaxed_in": "r²SCAN", "starting_structure": "a calculated one from the Materials Project"}, "values": {"replaces": "Sc", "heat_of_solution_from_its_element_eV": 1.23, "chemical_potential_of_the_replaced_atom_for_that_heat_from_its_element_eV": -0.95, "heat_of_solution_at_saturation_eV": 1.23, "change_of_volume_Å3_per_solute_atom": -0.5, "solute_moment_μB": 4.2}, "ground_state": {"method": "r²SCAN", "program": "dft", "energy_above_hull_meV_per_atom": 16, "magnetic_order": "none"}, "notes_on_the_results": {"notes": ["Its heat of solution on Sc is 1.23 eV, counted from antiferromagnetic δ-Mn (space group Im-3m, lower in r²SCAN than its usual form). That is for the growth of the host that favours the solute most, with a chemical potential, counted from the element at 0 K, of −0.95 eV for Sc, in equilibrium with solid Sc₅S₆ from Alexandria. The heat would be 1.58 eV on S, in the growth that favours each. So those differences needn't be site preferences. The Mn prefers the site of Sc to that of S by 1.19 eV where the host is grown poorest in Sc, and the site of S to that of Sc by 0.49 eV where it is poorest in S. None of the compounds of Mn that were calculated would form first in that growth, so the heat at saturation is the same. The higher the heat at saturation, the less dissolves.", "With the Mn on Sc, relaxing moves the nearest atoms: 6 S by 0.02 Å inwards. The Mn stays on the site, and as nearest neighbours has 6 S at 2.58 Å. By the cell's stress and the host's bulk modulus, each atom of Mn would shrink the crystal by 0.5 Å³, or 3% of a mean atom's volume. The Mn has a moment of 4.16 μB. A real solute's may fluctuate or be screened, which this calculation can't show, and its size and heat depend on it. The cell has a net moment of 4.43 μB, along the solute's.", "On S the Mn would change the volume by +7.2 Å³, has next to no moment, and has 6 Sc at 2.42 Å.", "No site between the atoms was calculated. Each cell was relaxed again after the Mn had been pushed 0.3 Å off its place, so that no symmetry could hold it. That gained no more than 0.02 eV. A lower form may still have been missed. Zero-point motion and the entropy of vibrations are left out.", "The remaining notes are on the crystal's structure and ground state.", "The crystal lies 16 meV per atom above another structure of this formula, one built by analogy with a form of ScTe, in space group P6_3/mmc."]}, "run_times": {"this_property": ["Choice of a supercell: 4 s on 16 vCPUs (AMD EPYC).", "r²SCAN single point (2 atoms, 18×18×18 k-mesh): 4 s on 4 vCPUs (AMD EPYC).", "r²SCAN single point, 2 runs (2 atoms, 18×18×18 k-mesh): 7 s each on 4 vCPUs (AMD EPYC).", "r²SCAN single point, 4 runs (54 atoms): from 11 s (16 k-points, spin-polarised) to 53 s (6×6×6 k-mesh, spin-polarised) on 16 vCPUs (AMD EPYC), summing to 2.0 min.", "r²SCAN relaxation in a fixed cell, 8 runs (54 atoms, 16 k-points): from 9 s (4 steps) to 85 s (spin-polarised, 5 steps) on 16 vCPUs (AMD EPYC), summing to 3.9 min.", "Together these used 96 vCPU-minutes.", "Its runs, timed or not, include those on the perfect crystal, but not any shared ones behind its elements' energies and its competing phases."]}}